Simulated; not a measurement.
{"formula": "Sc3FeAl3Ge2", "space_group": "P-62m", "property": "phonon-limited electrical resistivity", "method": {"name": "An attempt at harmonic phonons and their coupling to each spin's electrons by linear response in PBEsol, without spin–orbit coupling", "program": "dft", "known_error": "It leaves out magnons and disorder of the spins, and in our tests it gave 0.24 to 0.79 times the measured resistivities of seven magnets that are ordered at 300 K, and Fe's current a polarisation of 21%, against 77% measured in a film (arXiv:2412.20531)."}, "notes": ["It's in PBEsol since we don't run r²SCAN's linear response on magnets.", "The remaining notes are on the crystal's structure and ground state.", "r²SCAN can give a metal moments that are too large, or that the real one lacks, and can choose the wrong order."], "structure": {"cell": {"a": 6.652, "c": 3.991}, "sites": [["Sc", "3f", 0.408, 0, 0], ["Fe", "1a", 0, 0, 0], ["Al", "3g", 0.7685, 0, 0.5], ["Ge", "2d", "1/3", "2/3", 0.5]], "relaxed_in": "r²SCAN", "starting_structure": "a calculated one from the Open Quantum Materials Database"}, "values": {"resistivity_300K_microohm_cm": null}, "ground_state": {"method": "r²SCAN", "program": "dft", "energy_above_hull_meV_per_atom": 0, "magnetic_order": "antiferromagnetic"}, "notes_on_the_results": {"notes": ["No value is given. PBEsol loses its moments, so the response would be of another state than the ground state's. Either state may be the real one."]}, "run_times": {"this_property": ["PBEsol single point, 2 runs (18 atoms): 20 s (48 k-points, spin-polarised) and 41 s (448 k-points) on 4 vCPUs (Intel Xeon).", "PBEsol single point (18 atoms, 448 k-points, spin-polarised): 19 s on 16 vCPUs (Intel Xeon).", "PBEsol relaxation (18 atoms, 180 k-points, 5 steps): 12 s on 16 vCPUs (Intel Xeon).", "Together these used 12 vCPU-minutes."]}}